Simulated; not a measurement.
{"formula": "CsBiGeS4", "space_group": "P2_1/c", "property": "relaxed structure and ground state", "method": {"name": "PBE", "program": "VASP 6.6.1", "in_general": "The crystal is relaxed with density functional theory in VASP, a plane-wave PAW code, using PBE, a GGA functional, with spin. DFT starts from a learned potential's guess (PET-MAD or PET-OMat) where that lies near the starting structure, and from the starting structure too where the guess goes far. A few collinear magnetic orders are tried wherever a moment survives, and the relaxation keeps the starting symmetry unless such an order lowers it. All this is at 0 K, for perfectly ordered crystals, without zero-point energy, spin–orbit coupling, a Hubbard U or long-range dispersion forces. VASP gives the energies, forces and stresses, and our own optimiser moves the atoms and the cell, with the stress corrected for the finite cutoff.", "caveats": ["Spin–orbit coupling, which is left out, may narrow this gap. In our tests on 266 insulators with bismuth, pooled over methods from PBE and r²SCAN to hybrids and G₀W₀, it took 0.45 eV off the gap in the median, and up to 1.7."]}, "values": {"volume_Å3_per_atom": 30.79, "density_g_per_cm3": 4.18, "formation_energy_eV_per_atom": -0.661, "band_gap_eV": 1.99, "least_direct_gap_eV": 2.08, "magnetic_order": "none"}, "structure": {"cell": {"a": 6.747, "b": 7.038, "c": 19.66, "beta": 112.56}, "sites": [["Cs", "4e", 0.217, 0.2459, 0.4664], ["Bi", "4e", 0.3143, 0.6896, 0.2757], ["Ge", "4e", 0.1201, 0.2264, 0.664], ["S", "4e", 0.1492, 0.163, 0.7803], ["S", "4e", 0.2274, 0.7431, 0.4054], ["S", "4e", 0.2911, 0.5174, 0.14], ["S", "4e", 0.3013, 0.0151, 0.1535]], "relaxed_in": "PBE", "starting_structure": "a measured one from the Crystallography Open Database", "before_relaxation": {"space_group": "P2_1/c", "cell": {"a": 6.547, "b": 6.928, "c": 18.888, "beta": 110.17}, "sites": [["Cs", "4e", 0.2272, 0.2452, 0.4649], ["Bi", "4e", 0.3212, 0.6867, 0.2776], ["Ge", "4e", 0.1243, 0.2187, 0.6595], ["S", "4e", 0.1519, 0.1623, 0.779], ["S", "4e", 0.2212, 0.7455, 0.409], ["S", "4e", 0.2991, 0.5276, 0.1351], ["S", "4e", 0.3047, 0.0183, 0.148]]}}, "measured": ["Measured at 153 K: a = 6.547 Å, b = 6.928 Å, c = 18.888 Å and β = 110.17° (Yao et al., Inorganic Chemistry, 2002; COD 4319065). The relaxed volume is 7.2% larger. In the measured cell, the relaxed fractional coordinates put every atom within 0.14 Å of its measured place."], "notes_on_the_results": {"notes": ["Relaxed CsBiGeS₄: space group P2_1/c, 28 atoms in the primitive cell, 30.79 Å³ per atom, 4.18 g/cm³", "Neighbours: Cs has 8 S at 3.57 to 3.88 Å [1 more S at 4.60 Å]. Bi has 6 S at 2.72 to 3.30 Å [1 more S at 3.43 Å]. Ge has 4 S (2 at 2.22, 1 at 2.25 and 1 at 2.26 Å) [GeS₄ tetrahedron, angles 102 to 117°]. S1 has 1 Ge at 2.26 Å, 2 Bi at 2.74 and 3.07 Å and 1 Cs at 3.57 Å. S2 has 1 Ge at 2.22 Å, 1 Bi at 2.85 Å (Ge–S–Bi 90°) and 3 Cs (1 at 3.63, 1 at 3.71 and 1 at 3.75 Å). S3 has 1 Ge at 2.22 Å, 1 Bi at 2.88 Å (Ge–S–Bi 89°) and 2 Cs at 3.63 and 3.74 Å. S4 has 1 Ge at 2.25 Å, 2 Bi at 2.72 and 3.30 Å and 2 Cs at 3.88 Å. The shortest Bi–Ge distance is 3.58 Å.", "Formation energy: −0.661 eV per atom, from bcc Cs (space group Im-3m), rhombohedral Bi (space group R-3m), Ge (space group Fd-3m) and orthorhombic S₈ (space group Fddd).", "Magnetism: no moments survive from a start with parallel spins.", "Band gap (PBE): 1.99 eV, indirect, from a point near k = (0.26, 0.16, 0.02) to the zone-boundary point k = (0.5, 0, −1). At their nearest, the two edges' k-points lie 0.28 Å⁻¹ apart. The least direct gap is 2.08 eV, at the zone-boundary point k = (0.5, 0, −1). Spin–orbit coupling, which is left out, may narrow this gap. In our tests on 266 insulators with bismuth, pooled over methods from PBE and r²SCAN to hybrids and G₀W₀, it took 0.45 eV off the gap in the median, and up to 1.7. Here k is in the reciprocal axes of the conventional cell."]}, "run_times": {"this_calculation": ["VASP, PBE single point, 2 runs (28 atoms): 1.8 min (9 k-points, spin-polarised, light settings) and 3.4 min (30 k-points) on 32 vCPUs (AMD EPYC).", "The learned potential PET-OMat, finite-difference Hessian to precondition DFT's relaxation (28 atoms): 10 s on 4 vCPUs (Intel Xeon).", "VASP, PBE relaxation (28 atoms, 9 k-points, 5 steps): 5.4 min on 32 vCPUs (AMD EPYC).", "VASP, PBE single point with band energies (28 atoms, 12 k-points, bands at 103 k-points): 25 min on 32 vCPUs (AMD EPYC).", "Together these used 19 vCPU-hours."]}}